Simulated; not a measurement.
{"formula": "K2AgMnCl6", "space_group": "C2/m", "property": "relaxed structure and formation energy", "method": {"name": "r²SCAN+U+rVV10 (U = 1.7 eV on Mn)", "program": "dft", "known_error": "On oxides and halides with a U in our tests, it missed measured formation enthalpies by 0.03 eV per atom and volumes by 2% on average. Its competing phases and elements may have used any of our builds. Put on one zero, their energies agreed within 0.13 meV per atom in nine of ten, but about one magnetic run in fifty ended in another state."}, "notes": ["The hull is built from a list of measured and predicted phases of these elements, in the same method. Most of those were relaxed by a learned potential and then loosely by DFT, which in a few left the potential's cell as it was.", "The energies of the metals with a U, and of O₂, F₂ and Cl₂, each have a shift that is fitted to measured formation enthalpies.", "The states at the Fermi level are averaged over about 0.1 eV.", "A label such as Cl1 counts that element's sites, in the structure's order.", "The formation energy is relative to bcc K, fcc Ag, Mn's fitted energy and Cl₂'s fitted energy.", "r²SCAN+U+rVV10 can choose the wrong magnetic order, or give one to a crystal that really has none."], "caution": "Some of these results are doubtful; see the notes after them.", "values": {"formation_energy_eV_per_atom": -1.585, "energy_above_hull_meV_per_atom": 4, "band_gap_eV": 0.0, "states_at_fermi_level_per_eV_per_atom": 0.12, "unenhanced_sommerfeld_coefficient_mJ_per_K2_per_mol_of_atoms": 0.28, "density_g_per_cm3": 3.06, "volume_Å3_per_atom": 24.6, "magnetic_order": "ferromagnetic", "kind_of_order_is_decided_in_this_method": true, "net_moment_μB_per_formula_unit": 4.0, "dimensions_of_bonding": 3, "is_polar": false, "nearest_neighbours_Å": {"Mn–Cl": 2.43, "Ag–Cl": 2.55, "K–Cl": 3.13}, "neighbours": {"K": "11 Cl at 3.13 to 3.82 Å [1 more Cl at 4.02 Å]", "Ag": "6 Cl (2 at 2.55 and 4 at 2.62 Å) [AgCl₆ octahedron, angles 87 to 93°]", "Mn": "6 Cl (4 at 2.43 and 2 at 2.46 Å) [MnCl₆ octahedron]", "Cl1": "1 Mn at 2.46 Å, 1 Ag at 2.55 Å (Mn–Cl–Ag 158°) and 3 K (1 at 3.13 and 2 at 3.54 Å)", "Cl2": "1 Mn at 2.43 Å, 1 Ag at 2.62 Å (Mn–Cl–Ag 164°) and 4 K (2 at 3.24 to 3.26 and 2 at 3.74 to 3.82 Å)"}, "lowest_mixture_of_other_formulas": [{"formula": "KMnCl3", "space_group": "Pnma", "share_of_atoms": 0.5, "formation_energy_eV_per_atom": -1.919, "structure_is_from": "the Materials Project"}, {"formula": "KAgCl3", "space_group": "Pnma", "share_of_atoms": 0.5, "formation_energy_eV_per_atom": -1.258, "structure_is_from": "Alexandria"}], "energy_above_that_mixture_meV_per_atom": 4}, "structure": {"cell": {"a": 12.083, "b": 7, "c": 7.151, "beta": 125.57}, "sites": [["K", "4i", 0.2492, 0, 0.7443], ["Ag", "2a", 0, 0, 0], ["Mn", "2d", 0, 0.5, 0.5], ["Cl", "4i", 0.2556, 0, 0.1879], ["Cl", "8j", 0.036, 0.2572, 0.2978]], "relaxed_in": "r²SCAN+U+rVV10 (U = 1.7 eV on Mn)", "before_relaxation": {"source": "a calculated one from the Open Quantum Materials Database", "space_group": "C2/m", "cell": {"a": 12.164, "b": 7.024, "c": 7.201, "beta": 125.23}, "sites": [["K", "4i", 0.2483, 0, 0.7416], ["Ag", "2a", 0, 0, 0], ["Mn", "2d", 0, 0.5, 0.5], ["Cl", "4i", 0.2616, 0, 0.1923], ["Cl", "8j", 0.0373, 0.2605, 0.3055]]}}, "notes_on_the_results": {"notes": ["DFT reaches this structure both by itself and after a learned potential has taken the relaxation's first steps. No distortion of lower symmetry was looked for, except any that an order of spins or orbitals brings, so the crystal may be unstable against one.", "Through its 6 Cl, Ag shares corners with 6 Mn. Through its 6 Cl, Mn shares corners with 6 Ag. That count leaves out K.", "Another structure of this formula, one from our own calculations in space group P2_1/c, lies 4 meV per atom below the crystal, which counts as a tie, and has nearly the same volume.", "Occupations of the d shells' natural orbitals, out of 1 for each spin, with U = 1.7 eV on Mn: Mn, majority 1.00 × 3, 0.92, 0.89 and minority 0.15, 0.14, 0.04 × 3.", "The electrons with a U may settle in several states, and this is the lowest that a search found in this cell.", "Its electrons could fill whole bands, but these overlap the next by at least 1.15 eV.", "The crystal comes out as a metal with its U, which suits insulators: a U favours moments, and an order of charges or orbitals that would open a gap can be missed."]}, "run_times": {"relaxation_and_ground_state": ["The learned potential PET-OMat, first guess at the structure, which DFT may not use (10 atoms): 9 s on 4 vCPUs (AMD EPYC).", "r²SCAN+U+rVV10 single point, 6 runs (10 atoms, spin-polarised): from 13 s (24 k-points, light settings) to 25 s (48 k-points) on 4 vCPUs (Intel Xeon), summing to 1.8 min.", "r²SCAN+U+rVV10 single point, 15 runs (spin-polarised): from 12 s (10 atoms, 120 k-points, light settings) to 41 s (20 atoms, 64 k-points, light settings) on 16 vCPUs (Intel Xeon), summing to 5.2 min.", "r²SCAN+U+rVV10 search for the lowest filling of the orbitals, 4 runs (spin-polarised, light settings): from 24 s (10 atoms, 16 k-points) to 45 s (20 atoms, 9 k-points) on 4 vCPUs (Intel Xeon), summing to 2.1 min.", "r²SCAN+U+rVV10 relaxation, 8 runs (spin-polarised): from 16 s (10 atoms, 4×4×4 k-mesh, 4 steps) to 2.7 min (20 atoms, 192 k-points, 4 steps) on 16 vCPUs (Intel Xeon), summing to 10 min.", "r²SCAN+U+rVV10 single point with band energies, 3 runs (10 atoms, 7×7×7 k-mesh, spin-polarised): from 25 s (bands at 45 k-points) to 49 s (bands at 271 k-points) on 16 vCPUs (Intel Xeon), summing to 1.8 min.", "Together these used 4.9 vCPU-hours."]}}